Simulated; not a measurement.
{"formula": "Sr2CaV2O8", "space_group": "R-3m", "property": "band gap", "method": {"name": "HSE06, without phonons or spin–orbit coupling, but for the values that name the coupling", "program": "dft"}, "notes": ["HSE06's band edges were sought on its k-mesh, at points where the ground state's bands lie at or near their edges, and where its own levels pointed to a narrower gap. So a place that symmetry doesn't fix is usually taken from those bands, and is only rough.", "Coordinates of k are in the reciprocal axes of the conventional cell."], "structure": {"cell": {"a": 5.592, "c": 19.776}, "sites": [["Sr", "6c", 0, 0, 0.1997], ["Ca", "3a", 0, 0, 0], ["V", "6c", 0, 0, 0.4033], ["O", "6c", 0, 0, 0.3187], ["O", "18h", 0.1657, 0.8343, 0.0982]], "relaxed_in": "r²SCAN", "starting_structure": "a calculated one from the Open Quantum Materials Database"}, "values": {"band_gap_eV": 5.24, "gap_type": "indirect", "valence_top_at": "Γ", "conduction_bottom_at": "zone-boundary point k = (0.5, 0, 0.5)", "least_direct_gap_eV": 5.46, "least_direct_gap_at": "near k = (0.38, 0, 1.12)", "band_gap_with_spin_orbit_eV": 5.24}, "ground_state": {"method": "r²SCAN", "program": "dft", "energy_above_hull_meV_per_atom": 18, "band_gap_eV": 4.07, "magnetic_order": "none"}, "notes_on_the_results": {"notes": ["Spin–orbit coupling doesn't change the gap in r²SCAN on this structure, and so is taken not to change HSE06's."], "on_the_method": {"known_error": "In our tests on 35 oxides of early transition metals to which it gave over 4 eV, HSE06's gap was always wider than the measured one, mostly an edge of absorption, by 1.0 eV on average."}}, "run_times": {"this_property": ["HSE06 single point with band energies (13 atoms, 36 k-points, bands at 4 k-points): 15 s on 16 vCPUs (AMD EPYC).", "r²SCAN+SOC single point with band energies (13 atoms, 4×4×4 k-mesh, with a search for the band edges over many further k-points): 9 s on 16 vCPUs (AMD EPYC).", "Together these used 6.4 vCPU-minutes.", "Of these, the runs added for a study of the band edges with spin–orbit coupling (methods run: r²SCAN+SOC) used 2.4 vCPU-minutes.", "A calculation may also rest on runs that weren't added for it."]}}